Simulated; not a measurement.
{"case": "P in place of Si at the interface of NiSi(101) on Si(111)", "method": "The results below are calculated by density functional theory, and not measured. Each follows the name of its functional. The learned potential PET-MAD relaxed 274 starting structures. From its lowest and displacements of the best, r²SCAN in our DFT code (PAW, 500 eV, Gaussian smearing of 0.1 eV) relaxed 31 to 0.02 eV/Å on a shifted 3×3 k-mesh, and gave the listed sites' values on 6×6. The slab has a dipole correction. Its two ends are held, at the distance that PET-MAD's relaxation or else the clean cell gave, unless r²SCAN's stress across it was over 0.3 GPa and so reset that. HSE06, also in our DFT code, ran on the whole cell at r²SCAN's structures. Its value is its difference from r²SCAN on 4×4, added to r²SCAN's. Taking that on 3×3 instead moves the energies and shifts that are given by up to 0.02 eV. For 4 of HSE06's sites our DFT code warned that a state with a gap or unpaired electrons might lie lower, which wasn't pursued. Band edges are the bulk crystal's in the same functional, placed in the cell by the potential at its atoms. For the lower density, only each region's lowest site, and any undistorted rival of a distorted one, were relaxed again by r²SCAN in a wider cell, with spin where they had it and values on 3×3. The meshes leave a change of under about 0.03 eV between the densities unresolved. A site has spin only where a moment is given. Nothing has spin–orbit coupling.", "check_against_measurements": "This method failed its check against measurements: r²SCAN missed 14 segregation and partition energies at silicides and germanides by 0.46 eV (root mean square), against 0.28 eV for guessing zero, though nearly all of those rest on one study each and about half weren't at equilibrium. Its shifts at the lowest site missed 22 measured changes in the effective barrier, mostly at unknown densities of dopant, by 0.26 eV, against 0.29 eV for guessing no change, and had the right sign for only 11 of the 15 that were 0.1 eV or more. No measurement tested the segregation energy from the semiconductor's interior, which site is lowest, the barriers themselves, or any value in HSE06 or at the lower density.", "numerical_checks": "In 24 cases at contacts, r²SCAN single points in VASP came within 0.08 eV of our DFT code's for one segregation energy each and any shift, and a finer k-mesh moved those by up to 0.04 eV. A longer search found no lower site for that energy but for a form of Se in Si that only a dense sheet can take. A slab thinner by a fifth moved four dopants' energies at one contact by up to 0.07 eV from the semiconductor's interior and 0.13 eV from the metal's.", "limits": "This is one ordered interface at 0 K, with one dopant atom in each cell. It has no steps, dislocations, vacancies, clusters or second phases, which can dominate a real sample, and nothing tests whether so much of the dopant would dissolve.", "interface": "Calculated figures here are r²SCAN's, unless another method is named. NiSi (MnP type, space group Pnma, with a = 5.11, b = 3.35 and c = 5.57 Å before straining) is laid with its (101) face on Si(111), and its [1 0 −1] direction along the semiconductor's [1 0 −1]. The semiconductor has r²SCAN's own lattice, and the contact is strained to fit it, by +1.9% along that direction and −0.4% across it. That leaves it under a mean tension of 2.4 GPa, which a relaxed film lacks. That stress lowers a dopant's energy inside the contact by about 0.08 eV for each 5 Å³ that it adds, and does the opposite for one that shrinks the crystal. This orientation was picked because it fits a small cell, and needn't be the one in which a real film grows. The Si ends in a plane of 4 Si. The next plane has 4 Si, and the one over it 4 Ni and 2 Si. At the interface, 3 Si lie off the contact's own sites, and are counted with it. The bonds from the semiconductor to the contact, up to 1.2 times the sum of the covalent radii, are 4 Si–Si of 2.31 to 2.40 Å. The slab has 29 Å of the semiconductor under 15 Å of the contact. The contact's far face is held on the strained crystal's sites, and is bare. Hydrogen closes every bond of the semiconductor's far face. The learned potential PET-MAD searched over where each crystal ends and how the two lie, with single atoms of Ni and Si added or removed, and r²SCAN relaxed 10 of its lowest structures. The lowest of those was taken. Short anneals with that potential then found no lower arrangement of the same atoms. The search may have missed a lower structure, and kept only abrupt ones, so any mixing or further reaction of the two crystals is left out. The structure wasn't compared with a measured one.", "definitions": "The segregation energy is that of the cell with P on the lowest site found at the interface, less that with it on the lowest found in one side's interior, both in place of Si. It is negative where the dopant prefers the interface, which reaches from about 4.6 Å under the boundary to 3.5 Å over it. The boundary is the height at which Si, below, meets NiSi. The energies in sites count from that lowest site at the interface. Every cell is neutral and has one dopant, so in an interior too the dopants form a sheet. Its carriers can pass to the other side, 1 to 2 nm away, so that reference isn't a bulk crystal's at a set Fermi level. The shift is the doped cell's barrier for electrons less the clean cell's, from the electrostatic potential at the deep atoms of each side, so that it includes any band bending in the first 1 to 2 nm. The barrier for holes changes by as much the other way. A barrier lies between the Fermi level and a band edge of bulk Si, and is negative where the Fermi level is in that band. P was also tried in place of Ni or as an interstitial, with DFT only where the potential put that near the lowest. Sites that replace different atoms are compared at the chemical potentials that the crystals Si and NiSi set.", "warnings": ["Some of these results are doubtful; see the notes after them."], "dopant_density_in_1e14_per_cm2": 1.95, "segregation_energy_eV": {"from the interior of Si": {"r2SCAN": -1.28, "HSE06": -1.39}, "from the interior of NiSi": {"r2SCAN": -1.06, "HSE06": -1.11}}, "electron_barrier_shift_eV": {"r2SCAN": 0.02, "HSE06": 0.06}, "lowest_site_at_the_interface": {"relaxed_in": "r2SCAN", "place": "the first atomic layer of NiSi", "sort": "in place of Si", "height_over_the_boundary_A": 0.8, "neighbours": "1 Ni at 2.18 Å and 3 Si at 2.25 to 2.34 Å", "replaces_atom": 86, "moved_off_that_site_A": 0.5, "largest_move_of_another_atom_A": 0.8}, "partition_energy_eV": {"inside NiSi less inside Si": {"r2SCAN": -0.22, "HSE06": -0.27}}, "barriers_eV": {"r2SCAN": {"clean": {"for electrons": 0.39, "for holes": 0.39}, "doped": {"for electrons": 0.41, "for holes": 0.37}}, "HSE06": {"clean": {"for electrons": 0.52, "for holes": 0.64}, "doped": {"for electrons": 0.58, "for holes": 0.58}}}, "at_a_lower_density_in_r2SCAN": {"dopant_density_in_1e14_per_cm2": 0.97, "segregation_energy_eV": {"from the interior of Si": -1.34, "from the interior of NiSi": -1.21}, "electron_barrier_shift_eV": -0.01, "neighbours_at_the_interface": "1 Ni at 2.19 Å and 3 Si at 2.24 to 2.34 Å"}, "sites": [{"relaxed_in": "r2SCAN", "place": "the interior of Si", "sort": "in place of Si", "height_over_the_boundary_A": -14.5, "neighbours": "4 Si at 2.34 to 2.36 Å", "replaces_atom": 36, "counts_as_the_interface": false, "energy_eV": {"r2SCAN": 1.28, "HSE06": 1.39}, "raises_the_upper_ends_levels_against_the_lowers_by_eV": {"r2SCAN": 0.47}}, {"relaxed_in": "r2SCAN", "place": "the sixth atomic layer of Si", "sort": "in place of Si", "height_over_the_boundary_A": -8.2, "neighbours": "4 Si at 2.33 to 2.36 Å", "replaces_atom": 49, "counts_as_the_interface": false, "energy_eV": {"r2SCAN": 1.22}, "raises_the_upper_ends_levels_against_the_lowers_by_eV": {"r2SCAN": 0.4}}, {"relaxed_in": "r2SCAN", "place": "the third atomic layer of Si", "sort": "in place of Si", "height_over_the_boundary_A": -4.4, "neighbours": "4 Si at 2.32 to 2.35 Å", "replaces_atom": 74, "counts_as_the_interface": true, "energy_eV": {"r2SCAN": 1.05, "HSE06": 1.1}, "electron_barrier_shift_eV": {"r2SCAN": -0.38, "HSE06": -0.49}}, {"relaxed_in": "r2SCAN", "place": "the first atomic layer of Si", "sort": "in place of Si", "height_over_the_boundary_A": -1.2, "neighbours": "4 Si at 2.33 to 2.34 Å", "replaces_atom": 76, "counts_as_the_interface": true, "energy_eV": {"r2SCAN": 0.83}, "electron_barrier_shift_eV": {"r2SCAN": -0.36}}, {"relaxed_in": "r2SCAN", "place": "the first atomic layer of NiSi", "sort": "in place of Si", "height_over_the_boundary_A": 0.8, "neighbours": "1 Ni at 2.18 Å and 3 Si at 2.25 to 2.34 Å", "replaces_atom": 86, "moved_off_that_site_A": 0.5, "largest_move_of_another_atom_A": 0.8, "counts_as_the_interface": true, "energy_eV": {"r2SCAN": 0.0, "HSE06": 0.0}, "electron_barrier_shift_eV": {"r2SCAN": 0.02, "HSE06": 0.06}}, {"relaxed_in": "r2SCAN", "place": "the first atomic layer of NiSi", "sort": "in place of Si", "height_over_the_boundary_A": 0.8, "neighbours": "1 Ni at 2.14 Å and 2 Si at 2.21 to 2.26 Å", "replaces_atom": 86, "counts_as_the_interface": true, "energy_eV": {"r2SCAN": 0.16}, "electron_barrier_shift_eV": {"r2SCAN": 0.07}}, {"relaxed_in": "r2SCAN", "place": "the first atomic layer of NiSi", "sort": "in place of Si", "height_over_the_boundary_A": 1.0, "neighbours": "2 Si at 2.27 Å and 2 Ni at 2.28 Å", "replaces_atom": 77, "counts_as_the_interface": true, "energy_eV": {"r2SCAN": 0.47}, "electron_barrier_shift_eV": {"r2SCAN": -0.17}}, {"relaxed_in": "r2SCAN", "place": "the interior of NiSi", "sort": "in place of Si", "height_over_the_boundary_A": 7.8, "neighbours": "6 Ni at 2.18 to 2.40 Å", "replaces_atom": 112, "counts_as_the_interface": false, "energy_eV": {"r2SCAN": 1.06, "HSE06": 1.11}}, {"relaxed_in": "r2SCAN", "place": "the interior of NiSi", "sort": "in place of Si", "height_over_the_boundary_A": 8.4, "neighbours": "6 Ni at 2.22 to 2.35 Å", "replaces_atom": 136, "counts_as_the_interface": false, "energy_eV": {"r2SCAN": 1.1}}], "change_in_an_electrons_potential_energy": {"about": "In r²SCAN, with the dopant on that lowest site: the median over the other atoms in slices of 4 Å, against the deep atoms of Si.", "height_over_the_boundary_A": [-30, -27, -23, -18, -14, -10, -6, -2, 2, 6, 10, 14, 16], "eV": [0.0, 0.0, 0.0, 0.0, 0.0, 0.0, 0.0, 0.0, 0.05, -0.02, -0.02, -0.02, -0.02]}, "structures": {"about": "Cartesian positions in Å, both relaxed in r²SCAN. The doped one has the lowest site at the interface, and began with the dopant displaced on a site that was already among the lowest. Atoms count from 1.", "cell": [[0.0, 6.6678, 0.0], [-7.6993, 0.0, 0.0], [0.0, 0.0, 60.8106]], "boundary_z": 38.18, "held_atoms": [1, 2, 8, 9, 15, 16, 22, 23, 29, 30, 31, 32, 126, 127, 128, 129, 130, 131, 132, 133, 145, 146, 147, 148, 149, 150, 151, 152], "clean": ["Si -5.764 3.333 7.995", "Si -3.839 4.444 8.755", "Si -3.841 4.445 11.110", "Si -1.916 5.556 11.897", "Si -1.918 5.556 14.254", "Si -7.692 6.667 15.041", "Si -7.694 6.668 17.399", "Si -7.689 6.666 7.995", "Si -5.764 1.110 8.755", "Si -5.766 1.111 11.110", "Si -3.841 2.222 11.897", "Si -3.843 2.222 14.254", "Si -1.918 3.333 15.040", "Si -1.919 3.334 17.398", "Si -1.914 3.333 7.995", "Si -7.689 4.444 8.755", "Si -7.691 4.445 11.110", "Si -5.766 5.556 11.897", "Si -5.767 5.556 14.254", "Si -3.843 6.667 15.041", "Si -3.844 6.668 17.399", "Si -3.839 6.666 7.995", "Si -1.914 1.110 8.755", "Si -1.916 1.111 11.110", "Si -7.691 2.222 11.897", "Si -7.692 2.222 14.254", "Si -5.768 3.333 15.040", "Si -5.769 3.334 17.398", "H -5.764 3.333 6.500", "H -7.689 6.666 6.500", "H -1.914 3.333 6.500", "H -3.839 6.666 6.500", "Si -5.769 1.111 18.185", "Si -5.771 1.112 20.543", "Si -3.846 2.223 21.330", "Si -3.848 2.224 23.688", "Si -1.924 3.335 24.477", "Si -1.927 3.335 26.836", "Si -7.701 4.447 27.620", "Si -7.705 4.447 29.979", "Si -5.787 5.563 30.772", "Si -7.694 4.445 18.184", "Si -7.695 4.445 20.542", "Si -5.770 5.556 21.327", "Si -5.771 5.556 23.684", "Si -3.848 6.668 24.470", "Si -3.850 6.668 26.827", "Si -1.921 1.106 27.607", "Si -1.919 1.102 29.961", "Si -7.706 2.220 30.753", "Si -1.919 1.111 18.186", "Si -1.921 1.112 20.544", "Si -7.696 2.223 21.331", "Si -7.697 2.224 23.690", "Si -5.772 3.335 24.477", "Si -5.774 3.337 26.837", "Si -3.850 4.451 27.625", "Si -3.853 4.455 29.987", "Si -1.925 5.557 30.784", "Si -3.844 4.445 18.184", "Si -3.845 4.445 20.541", "Si -1.921 5.556 21.329", "Si -1.922 5.557 23.686", "Si -7.695 6.667 24.469", "Si -7.695 6.666 26.825", "Si -5.773 1.112 27.617", "Si -5.773 1.114 29.975", "Si -3.835 2.222 30.738", "Si -5.798 5.563 33.134", "Si -3.870 0.010 33.894", "Si -3.900 0.019 36.244", "Si -2.466 1.166 39.442", "Si -7.708 2.221 33.108", "Si -5.756 3.308 33.832", "Si -5.720 3.309 36.163", "Si -3.847 4.466 37.010", "Si -4.459 4.518 39.267", "Si -1.931 5.559 33.153", "Si -0.018 0.022 33.955", "Si -0.022 0.046 36.338", "Si -5.736 1.171 39.537", "Si -3.822 2.220 33.085", "Si -1.918 3.331 33.937", "Si -1.917 3.329 36.315", "Si -7.625 4.435 36.931", "Si -6.796 4.504 39.088", "Ni -0.251 4.511 40.892", "Ni -4.119 6.390 40.586", "Ni -2.935 6.154 42.953", "Ni -6.649 4.504 42.990", "Si -1.287 4.507 42.937", "Si -6.411 6.209 41.332", "Si -1.841 6.068 40.905", "Si -4.433 4.504 42.044", "Ni -4.482 4.506 44.382", "Ni -0.663 6.203 44.421", "Si -2.921 6.168 45.222", "Si -6.087 6.167 44.586", "Si -0.969 4.506 45.960", "Ni -0.275 1.161 40.704", "Ni -4.120 2.625 40.572", "Ni -2.932 2.857 42.950", "Ni -6.735 1.175 43.041", "Si -1.319 1.171 42.796", "Si -6.422 2.802 41.316", "Si -1.830 2.938 40.898", "Si -4.513 1.179 42.290", "Ni -4.459 1.173 44.488", "Ni -0.663 2.810 44.419", "Si -2.919 2.846 45.221", "Si -6.087 2.845 44.589", "Si -0.984 1.173 45.986", "Si -5.783 1.142 37.133", "Si -2.011 1.109 37.122", "Ni -7.106 6.168 46.731", "Ni -3.223 4.506 46.779", "Si -5.490 4.506 46.557", "Ni -0.964 4.506 48.223", "Ni -4.854 6.166 48.154", "Ni -3.620 6.172 50.486", "Ni -7.413 4.506 50.539", "Si -1.994 4.506 50.356", "Si -7.100 6.171 48.990", "Si -2.577 6.169 48.375", "Si -5.177 4.506 49.728", "Ni -5.131 4.506 51.980", "Ni -1.325 6.173 51.924", "Ni -0.077 6.173 54.255", "Ni -3.883 4.506 54.311", "Si -6.162 4.506 54.104", "Si -3.571 6.173 52.748", "Si -6.744 6.173 52.130", "Si -1.636 4.506 53.486", "Ni -7.107 2.845 46.732", "Ni -3.230 1.173 46.799", "Si -5.508 1.172 46.588", "Ni -0.968 1.173 48.227", "Ni -4.854 2.846 48.154", "Ni -3.620 2.840 50.486", "Ni -7.413 1.172 50.532", "Si -1.996 1.172 50.365", "Si -7.100 2.842 48.990", "Si -2.577 2.843 48.376", "Si -5.171 1.172 49.724", "Ni -5.131 1.172 51.980", "Ni -1.325 2.839 51.924", "Ni -0.077 2.839 54.255", "Ni -3.883 1.172 54.311", "Si -6.162 1.172 54.104", "Si -3.571 2.839 52.748", "Si -6.744 2.839 52.130", "Si -1.636 1.172 53.486"], "doped": ["Si -5.764 3.333 7.947", "Si -3.839 4.444 8.706", "Si -3.847 4.455 11.061", "Si -1.924 5.567 11.850", "Si -1.930 5.575 14.206", "Si -7.706 6.687 14.994", "Si -7.713 6.695 17.352", "Si -7.689 6.666 7.946", "Si -5.764 1.110 8.706", "Si -5.772 1.121 11.060", "Si -3.848 2.233 11.849", "Si -3.855 2.241 14.206", "Si -1.931 3.353 14.993", "Si -1.938 3.360 17.351", "Si -1.914 3.333 7.947", "Si -7.689 4.444 8.706", "Si -7.697 4.455 11.061", "Si -5.773 5.567 11.849", "Si -5.780 5.575 14.206", "Si -3.856 6.687 14.994", "Si -3.863 6.695 17.352", "Si -3.839 6.666 7.946", "Si -1.914 1.110 8.706", "Si -1.923 1.121 11.060", "Si -7.698 2.233 11.849", "Si -7.705 2.241 14.206", "Si -5.781 3.353 14.994", "Si -5.788 3.361 17.351", "H -5.764 3.333 6.452", "H -7.689 6.666 6.451", "H -1.914 3.333 6.452", "H -3.839 6.666 6.451", "Si -5.789 1.139 18.140", "Si -5.796 1.148 20.498", "Si -3.872 2.260 21.286", "Si -3.880 2.267 23.644", "Si -1.957 3.379 24.434", "Si -1.966 3.386 26.793", "Si -7.742 4.499 27.581", "Si -7.753 4.506 29.941", "Si -5.835 5.634 30.722", "Si -7.714 4.473 18.139", "Si -7.721 4.480 20.496", "Si -5.797 5.592 21.281", "Si -5.804 5.600 23.637", "Si -3.882 6.712 24.428", "Si -3.890 6.719 26.784", "Si -1.961 1.157 27.563", "Si -1.965 1.157 29.915", "Si -7.758 2.278 30.716", "Si -1.939 1.139 18.140", "Si -1.946 1.147 20.498", "Si -7.722 2.260 21.287", "Si -7.730 2.268 23.645", "Si -5.806 3.381 24.433", "Si -5.814 3.391 26.791", "Si -3.891 4.502 27.585", "Si -3.900 4.513 29.946", "Si -1.975 5.615 30.746", "Si -3.863 4.473 18.138", "Si -3.870 4.480 20.496", "Si -1.947 5.593 21.285", "Si -1.955 5.600 23.642", "Si -7.728 6.711 24.427", "Si -7.733 6.717 26.783", "Si -5.813 1.168 27.573", "Si -5.819 1.181 29.931", "Si -3.874 2.279 30.700", "Si -5.855 5.650 33.078", "Si -3.926 0.077 33.874", "Si -3.947 0.079 36.233", "Si -2.589 1.173 39.450", "Si -7.768 2.285 33.073", "Si -5.806 3.394 33.734", "Si -5.768 3.390 36.040", "Si -3.927 4.519 36.994", "Si -4.604 4.548 39.258", "Si -1.991 5.624 33.117", "Si -0.083 0.083 33.926", "Si -0.093 0.111 36.316", "Si -6.162 1.928 39.272", "Si -3.864 2.283 33.048", "Si -1.970 3.403 33.924", "Si -1.964 3.401 36.317", "Si -7.642 4.503 36.900", "P -6.875 4.139 38.978", "Ni -0.234 4.521 40.851", "Ni -4.096 6.299 40.636", "Ni -2.923 6.143 42.976", "Ni -6.658 4.557 42.989", "Si -1.285 4.502 42.890", "Si -6.376 6.248 41.258", "Si -1.840 6.073 40.898", "Si -4.433 4.495 42.054", "Ni -4.476 4.480 44.389", "Ni -0.667 6.179 44.416", "Si -2.916 6.152 45.229", "Si -6.068 6.151 44.614", "Si -0.967 4.497 45.969", "Ni -0.302 1.151 40.695", "Ni -4.206 2.634 40.565", "Ni -2.938 2.850 42.941", "Ni -6.750 1.101 43.082", "Si -1.330 1.164 42.808", "Si -6.458 2.758 41.548", "Si -1.861 2.938 40.880", "Si -4.515 1.137 42.267", "Ni -4.451 1.171 44.485", "Ni -0.658 2.820 44.414", "Si -2.914 2.841 45.216", "Si -6.088 2.835 44.578", "Si -0.975 1.169 45.974", "Si -5.845 1.243 37.016", "Si -2.068 1.176 37.130", "Ni -7.103 6.163 46.733", "Ni -3.218 4.496 46.790", "Si -5.485 4.499 46.562", "Ni -0.958 4.502 48.228", "Ni -4.848 6.165 48.159", "Ni -3.616 6.170 50.485", "Ni -7.411 4.503 50.538", "Si -1.992 4.504 50.361", "Si -7.098 6.171 48.993", "Si -2.572 6.165 48.376", "Si -5.174 4.503 49.729", "Ni -5.131 4.506 51.980", "Ni -1.325 6.173 51.924", "Ni -0.077 6.173 54.255", "Ni -3.883 4.506 54.311", "Si -6.162 4.506 54.104", "Si -3.571 6.173 52.748", "Si -6.744 6.173 52.130", "Si -1.636 4.506 53.486", "Ni -7.104 2.836 46.731", "Ni -3.220 1.166 46.795", "Si -5.499 1.167 46.586", "Ni -0.965 1.168 48.223", "Ni -4.853 2.839 48.154", "Ni -3.618 2.839 50.486", "Ni -7.413 1.170 50.535", "Si -1.994 1.170 50.366", "Si -7.098 2.835 48.992", "Si -2.573 2.837 48.379", "Si -5.169 1.169 49.728", "Ni -5.131 1.172 51.980", "Ni -1.325 2.839 51.924", "Ni -0.077 2.839 54.255", "Ni -3.883 1.172 54.311", "Si -6.162 1.172 54.104", "Si -3.571 2.839 52.748", "Si -6.744 2.839 52.130", "Si -1.636 1.172 53.486"]}, "notes_on_the_results": {"warnings": ["On some of the other sites r²SCAN's Fermi level reaches a band edge, which limits their shifts."]}, "run_times": ["r²SCAN relaxation in our DFT code, 39 runs (152 to 304 atoms): 158 to 632 s each on 16 vCPUs (AMD EPYC, Intel Xeon).", "search of the dopant's sites with the learned potential PET-MAD (152 atoms): 696 s on 16 vCPUs (AMD EPYC).", "r²SCAN single point in our DFT code, 29 runs (2 to 304 atoms): 3 to 843 s each on 16 vCPUs (AMD EPYC).", "HSE06 single point in our DFT code, 10 runs (152 atoms): 249 to 510 s each on 32 vCPUs (AMD EPYC).", "r²SCAN band edges of a bulk crystal in our DFT code, 2 runs (2 atoms): 5 s each on 16 vCPUs (AMD EPYC).", "HSE06 band edges of a bulk crystal in our DFT code (2 atoms): 7 s on 16 vCPUs (AMD EPYC)."]}